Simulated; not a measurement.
{"formula": "Mn6NiPt", "space_group": "P4/mmm", "property": "optical response and colour of a metal", "method": {"name": "r²SCAN", "program": "dft", "known_error": "In our tests on 21 metals, its reflectance near 633 nm missed the measured one by 4 percentage points in the median, but by 19 to 28 in copper, TiN and AuAl₂, and in an earlier test by 38 in VN."}, "notes": ["The spectrum is that of independent particles, without local fields or spin–orbit coupling. The free electrons' damping isn't calculated, but taken as 0.1 eV. The transitions between bands are smeared by 0.1 eV, and their lifetimes, which would smooth peaks and dips, are left out.", "A reflectance is a flat surface's at normal incidence, and the colour is that of its mirror reflection in daylight. They and ε are means over polarisations. The film is free-standing and has that mean ε, and the sunlight is AM1.5G. The sphere is far smaller than the wavelength, and a value for a range is a mean over photon energy. The dip is the lowest clear local minimum from 390 to 750 nm, and its place is only rough.", "These are the figures of the magnetic order that is given, and can change much with that order. The plasma energy and colour can be far off if the moments are false.", "The lowest plasmon is taken as the first energy at which ε₁ rises through zero with an ε₂ under 2, or under 5 if that zero is sharp. The strongest peak of energy loss can lie far higher. Over 8 eV ε₁ often grazes zero, so the plasmon can be many eV wide, and another zero could have counted. Its energy hasn't been tested against measurement.", "The remaining notes are on the crystal's structure and ground state.", "r²SCAN can give a metal moments that are too large, or that the real one lacks, and can choose the wrong order.", "r²SCAN's large moments on Mn made several metals' volumes over 5% too large in our tests."], "caution": "The crystal's structure or ground state is in some doubt; see the notes after the results.", "values": {"unscreened_plasma_energy_of_free_electrons_eV": 4.1, "least_unscreened_plasma_energy_over_polarisations_eV": 3.65, "polarisation_of_plasmon_and_onset": "across c", "lowest_plasmon_eV": 11.56, "interband_onset_eV": null, "reflectance_percent": {"450 nm": 54, "550 nm": 53, "633 nm": 50, "650 nm": 50}, "permittivity_at_633_nm": {"ε1": 7.3, "ε2": 21}, "dip_in_reflectance": {"wavelength_nm": 650, "reflectance_percent": 50}, "interband_ε2": {"0.5 eV": 18, "0.75 eV": 23, "1 eV": 24, "1.25 eV": 25, "1.5 eV": 26, "2 eV": 22, "3 eV": 20, "5 eV": 7.9}, "colour_CIELAB": {"L*": 77, "a*": 0, "b*": -1, "C*": 1}, "sunlight_absorbed_by_an_opaque_piece_percent": 46, "daylight_through_a_10_nm_film_percent": 20, "width_of_hyperbolic_range_eV": 0.0, "absorption_of_a_small_sphere_in_water_um2_per_um3": {"400 to 700 nm": 11, "700 to 1350 nm": 4.7}, "mean_interband_ε2_from_800_to_2500_nm": 24}, "structure": {"cell": {"a": 3.754, "c": 7.824}, "sites": [["Mn", "1a", 0, 0, 0], ["Mn", "1b", 0, 0, 0.5], ["Mn", "4i", 0, 0.5, 0.243], ["Ni", "1c", 0.5, 0.5, 0], ["Pt", "1d", 0.5, 0.5, 0.5]], "relaxed_in": "r²SCAN", "starting_structure": "a calculated one from the Alexandria database"}, "ground_state": {"method": "r²SCAN", "program": "dft", "energy_above_hull_meV_per_atom": 17, "magnetic_order": "ferrimagnetic"}, "notes_on_the_results": {"notes": ["The free electrons' plasma energy is 4.10 eV (4.3 across c and 3.7 along c). The plasmon is given for light polarised across c, where the crystal conducts best. That polarisation's ε₁ first rises through zero at 0.72 eV, but with an ε₂ of 18 that is too damped to count as a plasmon. The lowest zero that is sharp, or has little loss, is the plasmon at 11.56 eV.", "Up to 8 eV, the mean ε₂ of the transitions between bands has a local peak of 26 at 1.4 eV. For light polarised across c, the ε₂ of the transitions between bands is already over 1 at 0.3 eV, the lowest energy that is looked at, so no onset is given. A clear window, in which it stays under 1 just above the plasmon, is looked for only where the plasmon lies under 5 eV.", "At 633 nm, depending on the polarisation, it reflects 53% across c and 45% along c, a contrast of 8 points.", "The absorption of a small sphere of it in water has no strong, clear peak between 0.5 and 5 eV, but rises to 68 μm² per μm³ by 5 eV. The sphere's plasmon needs ε₁ near −3.5 and a small ε₂.", "From 0.73 eV to 1.05 eV, ε₁ is negative for one polarisation and positive for another, and that is the widest of several such stretches. But to count as hyperbolic it has to be larger in size than ε₂ in both, and no such range is 0.05 eV wide. Within that stretch it comes nearest at 0.80 eV, where ε is 6.6 + 20i across c and −5.1 + 40i along c.", "The remaining notes are on the crystal's structure and ground state.", "A non-collinear magnetic order, of which none was calculated, is likely to be lower."]}, "run_times": {"this_property": ["r²SCAN single point with independent-particle optics (8 atoms, 784 k-points, 196-point k-mesh for the optics, 143 bands, k·p interpolation between the k-points, spin-polarised): 3.2 min on 4 vCPUs (AMD EPYC)."]}}